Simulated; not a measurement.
{"formula": "MgInGaSe4", "space_group": "I-4", "property": "relaxed structure and formation energy", "method": {"name": "r²SCAN+rVV10", "program": "dft", "known_error": "On compounds with a large volume per atom in our tests, it missed measured formation enthalpies by 0.06 eV per atom and volumes by 1.7% on average. Its competing phases and elements may have used one too. Put on one zero, their energies agreed within 0.13 meV per atom in nine of ten, but about one magnetic run in fifty ended in another state."}, "notes": ["A learned potential took the relaxation's first steps, and DFT finished it. No distortion of lower symmetry was looked for, except any that an order of spins or orbitals brings, so the crystal may be unstable against one.", "The hull is built from a list of measured and predicted phases of these elements, in the same method. Most of those were relaxed by a learned potential and then loosely by DFT, which in a few left the potential's cell as it was.", "The formation energy is relative to hcp Mg, fcc In, α-Ga and trigonal Se.", "Our list of phases has no other structure of this formula, so none was compared.", "The gap in r²SCAN+rVV10 is typically 20 to 30% too narrow, by our tests."], "values": {"formation_energy_eV_per_atom": -0.915, "energy_above_hull_meV_per_atom": 6, "cohesive_energy_eV_per_atom": 3.53, "band_gap_eV": 2.06, "gap_is_direct": true, "least_direct_gap_eV": 2.06, "density_g_per_cm3": 4.72, "volume_Å3_per_atom": 26.37, "magnetic_order": "none", "dimensions_of_bonding": 3, "is_polar": false, "nearest_neighbours_Å": {"Ga–Se": 2.42, "Mg–Se": 2.58, "In–Se": 2.6}, "neighbours": {"Mg": "4 Se at 2.58 Å [MgSe₄ tetrahedron]", "In": "4 Se at 2.60 Å [InSe₄ tetrahedron, angles 106 to 116°]", "Ga": "4 Se at 2.42 Å [GaSe₄ tetrahedron]", "Se": "1 Ga at 2.42 Å, 1 Mg at 2.58 Å and 1 In at 2.60 Å"}, "lowest_mixture_of_other_formulas": [{"formula": "MgGa2Se4", "space_group": "I-4", "share_of_atoms": 0.5, "formation_energy_eV_per_atom": -0.925, "structure_is_by_analogy": true}, {"formula": "MgIn2Se4", "space_group": "P-1", "share_of_atoms": 0.5, "formation_energy_eV_per_atom": -0.918, "structure_is_from": "the Materials Project"}], "energy_above_that_mixture_meV_per_atom": 6}, "structure": {"cell": {"a": 5.708, "c": 11.333}, "sites": [["Mg", "2a", 0, 0, 0], ["In", "2c", 0, 0.5, 0.25], ["Ga", "2b", 0, 0, 0.5], ["Se", "8g", 0.2142, 0.2604, 0.629]], "relaxed_in": "r²SCAN+rVV10", "before_relaxation": {"source": "a calculated one, made by putting other elements into a structure from the Materials Project or the Crystallography Open Database and relaxing it with the learned potential PET-OMat", "space_group": "I-4", "cell": {"a": 5.799, "c": 11.565}, "sites": [["Mg", "2a", 0, 0, 0], ["In", "2c", 0, 0.5, 0.25], ["Ga", "2b", 0, 0, 0.5], ["Se", "8g", 0.2165, 0.2592, 0.6282]]}}, "notes_on_the_results": {"notes": ["Through its 4 Se, Mg shares corners with 4 In and 4 Ga. Through its 4 Se, In shares corners with 4 Mg and 4 Ga. Through its 4 Se, Ga shares corners with 4 Mg and 4 In.", "No moments survive from a start with parallel spins.", "The band gap is direct, at Γ."]}, "run_times": {"relaxation_and_ground_state": ["The learned potential PET-MAD, first guess at the structure, which DFT may not use (7 atoms): 23 s on 4 vCPUs (AMD EPYC).", "r²SCAN+rVV10 single point, 2 runs (7 atoms): 15 s (200 k-points) and 36 s (4×4×4 k-mesh, spin-polarised) on 4 vCPUs.", "r²SCAN+rVV10 relaxation (7 atoms, 4×4×4 k-mesh, 5 steps): 16 s on 4 vCPUs (Intel Xeon 6975P-C).", "r²SCAN+rVV10 single point with band energies, 2 runs (7 atoms, 4×4×4 k-mesh): 9 s (bands at 3 k-points) and 19 s (bands at 62 k-points) on 4 vCPUs (Intel Xeon).", "Together these used 7.9 vCPU-minutes."]}}